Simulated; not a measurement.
{"formula": "NiPtTe2", "space_group": "R3m", "property": "electric field gradients and quadrupole couplings", "method": {"name": "r²SCAN+rVV10", "program": "our DFT code", "known_error": "These runs use's own PAW data, which differ from the ground state's."}, "notes": ["The gradients are for atoms at rest. Vzz is the tensor's principal value of largest size. A coupling is the size of eQVzz/h, for the isotope's tabulated quadrupole moment Q (Stone, IAEA, INDC(NDS)-0833, 2021). A site's number counts its element's sites in the structure's order.", "Spin–orbit coupling is left out, which can move the gradients at and beside Pt and Te. In our tests it moved some heavy elements' by next to nothing, and Bi's in Bi₂Se₃ by over half.", "We haven't compared a gradient at Pt with measurement, so the known error doesn't cover it."], "caution": "Some of these results are doubtful; see the notes after them.", "values": {"sites": {"Ni": {"Vzz_1e21_V_per_m2": -1.83, "asymmetry": 0.0, "isotope": "61Ni", "quadrupole_coupling_size_MHz": 7.16, "highest_NQR_line_MHz": 3.58}, "Pt": {"Vzz_1e21_V_per_m2": 7.16, "asymmetry": 0.0, "Vzz_axis": "along c"}, "Te1": {"Vzz_1e21_V_per_m2": -12.8, "asymmetry": 0.0}, "Te2": {"Vzz_1e21_V_per_m2": 5.6, "asymmetry": 0.0}}}, "structure": {"cell": {"a": 3.879, "c": 19.667}, "sites": [["Ni", "3a", 0, 0, 0], ["Pt", "3a", 0, 0, 0.2673], ["Te", "3a", 0, 0, 0.5325], ["Te", "3a", 0, 0, 0.7212]], "relaxed_in": "r²SCAN+rVV10", "starting_structure": "a calculated one from the Alexandria database"}, "ground_state": {"method": "r²SCAN+rVV10", "program": "our DFT code", "energy_above_hull_meV_per_atom": 79, "magnetic_order": "none"}, "notes_on_the_results": {"notes": ["By Löwdin's projections in our DFT code, Pt's d orbitals hold 9.03 electrons, and dxy + dx²−y² − (dxz + dyz)/2 − dz² is −0.02, with z along the axis of Vzz. These counts move charge from anions to cations, so they compare only between sites with like neighbours, and to about 0.03 electron. A positive imbalance makes Vzz more positive, but uneven p orbitals, which aren't counted, often outweigh it.", "The gradient at Pt is what is left of large parts that cancel.", "The gradient at Ni is less sure than the known error says. In our repeats of gradients over 0.3 × 10²¹ V/m² that passed our other checks, our DFT code's and VASP's sizes differed by over a quarter at 17 of 48 sites of Ni, against 4% of the sites of most other elements.", "At Ni, Te1 and Te2, a coarser mesh of k-points may change the gradient by up to a quarter, or by 0.04 × 10²¹ V/m² where it is small."]}, "run_times": {"this_property": ["Our DFT code, r²SCAN+rVV10 single point with electric field gradients (4 atoms, 13,500 k-points): 3.7 min on 4 vCPUs (Intel Xeon).", "Our DFT code, r²SCAN+rVV10 single point with electric field gradients on a coarser k-mesh as a check (4 atoms, 5,324 k-points): 2.2 min on 4 vCPUs (Intel Xeon).", "Our DFT code, r²SCAN+rVV10 single point (4 atoms, 2,916 k-points): 60 s on 4 vCPUs (Intel Xeon).", "Together these used 28 vCPU-minutes."]}}